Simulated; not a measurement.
{"material": "amorphous Ta₂O₅ on monolayer MoSe₂", "family": "amorphous insulators on monolayer channels", "design": {"channel": "MoSe2", "host": "Ta", "guest": null, "share": 0.5, "nitrogen": 0}, "what": "one periodic stack of amorphous Ta₂O₅ and monolayer MoSe₂, with two interfaces", "formula": "Mo12Ta34H8O89Se24", "method": "A stack is periodic, with one perfect trigonal prismatic sheet of 12 formula units between the two faces of a film of the insulator. The film was melted and quenched alone by the learned potential PET-MAD, with every mass set to 25 u, and four hydrogens on each face, which extra anions balance (two H₂O in an oxide). Restraints kept it within 21 Å, the anions apart, and each hydrogen on an anion near its face. That potential, with D3's dispersion, laid the sheet on the film and set the stack's height. Then r²SCAN+rVV10 relaxed its atoms for up to about eight steps at Γ, and r²SCAN at one other k-point lined up the sheet and the film's middle by the potentials at their atoms. The insulator's edges are medians over 6 cells of the glass alone, which PET-MAD quenched and r²SCAN relaxed. They are from PBE0 with 1/ε∞ of exact exchange, in one snapshot of PET-MAD's zero-point and 300 K vibrations. The sheet is cut from the 2H crystal, as r²SCAN+rVV10 relaxes that. Its edges are the free sheet's in HSE06, each moved as spin–orbit coupling moves r²SCAN's. The code is our DFT code, but for the crystal, the spin–orbit shifts and the glass's ε∞, which are VASP's.", "check_against_measurements": {"summary": "This method failed its check, against 20 barriers for holes by photoemission on MoS₂ and WS₂ of one or more layers. A change of insulator was 1.31 eV off (root mean square), where 0.5 was allowed and predicting no change gives 1.28. The values were 1.0 eV off, and the worst, one each of TiO₂ and ZnO, 2.5 eV. Three changes of channel on silica were 0.95 eV off, against 0.57. Six conduction edges by internal photoemission were from 0.4 eV too low to 1.4 eV too high. These figures are from before hydrogen was tethered to the anions in the melt. The channel's gap, which the barrier for electrons subtracts, is unchecked, as are the density, the permittivity and the bonds.", "properties": {}}, "caveats": ["The barriers rest on the dipoles of the film's faces, which the potential and the assumed amount of hydrogen set, and the standard errors leave that out. The potential feels no long-range field, and nothing keeps a film unpolarised. So a stack's barriers are for the film's middle, between faces whose own can differ by 2 eV. An insulator that is grown on a sheet may meet it quite differently, and its screening of the sheet's gap isn't included.", "A stack has a gap if r²SCAN gives it over 0.3 eV at its one k-point. The others are averaged in, and the mean is unsound if they are the majority.", "By our own rule, a cell is partly crystallised if its cations' strongest Bragg peak is over half a perfect crystal's. Glassy ones have 0.15 to 0.4 of it, and some lie between.", "The hybrid's gaps of these glasses can miss those of real films by about 2 eV either way. Silica's is 9.9 eV against a measured 8.9 (Afanas'ev and Stesmans, 2000).", "The quick quench leaves defects in some films, such as molecules of water, or silicon with under four anions."], "this_stack": {"electron_barrier_ev": 0.558, "hole_barrier_ev": 3.322, "r2scan_gap_at_one_k_point_ev": 1.616}, "mean_of_all_stacks": {"electron_barrier_ev": 0.66, "hole_barrier_ev": 3.221, "percent_with_a_gap": 100.0}, "partly_crystallised": false, "strongest_bragg_peak_of_the_cations": 0.215, "closest_pair_across_without_hydrogen": {"atoms": "Se–O", "angstrom": 2.97}, "hydrogens_on_no_anion": 0, "oxygens_with_two_or_more_hydrogens": 0, "quench_ps": 14.1, "structure_from_learned_potential": {"lattice_angstrom": [[11.46, 0.0, 0.0], [-5.73, 9.924, 0.0], [0.0, 0.0, 27.104]], "sites_fractional": [["Mo", 0.169, 0.6843, 0.0592], ["Se", 0.8354, 0.3516, 0.9978], ["Se", 0.8354, 0.3506, 0.1197], ["Mo", 0.336, 0.018, 0.0584], ["Se", 0.0023, 0.6863, 0.9991], ["Se", 0.0022, 0.6842, 0.1207], ["Mo", 0.1689, 0.1855, 0.0579], ["Se", 0.8363, 0.8506, 0.9989], ["Se", 0.8334, 0.85, 0.1198], ["Mo", 0.3359, 0.5175, 0.0587], ["Se", 0.001, 0.184, 0.9972], ["Se", 0.0028, 0.1849, 0.1196], ["Mo", 0.5017, 0.8508, 0.0587], ["Se", 0.1698, 0.5184, 0.998], ["Se", 0.1687, 0.5169, 0.12], ["Mo", 0.5023, 0.3506, 0.0584], ["Se", 0.1683, 0.0169, 0.9974], ["Se", 0.1699, 0.021, 0.1187], ["Mo", 0.6676, 0.683, 0.0588], ["Se", 0.3365, 0.3518, 0.9971], ["Se", 0.3353, 0.3505, 0.1194], ["Mo", 0.8351, 0.0178, 0.059], ["Se", 0.5021, 0.6843, 0.9976], ["Se", 0.5015, 0.684, 0.1198], ["Mo", 0.6684, 0.1841, 0.0586], ["Se", 0.3348, 0.8501, 0.9976], ["Se", 0.3355, 0.8517, 0.1198], ["Mo", 0.8354, 0.5178, 0.0592], ["Se", 0.5024, 0.1841, 0.9972], ["Se", 0.5021, 0.1844, 0.1196], ["Mo", 0.0024, 0.8517, 0.0598], ["Se", 0.6695, 0.5174, 0.9976], ["Se", 0.6678, 0.5168, 0.1201], ["Mo", 0.0024, 0.351, 0.0586], ["Se", 0.6685, 0.0171, 0.9977], ["Se", 0.6684, 0.0179, 0.1197], ["O", 0.4394, 0.3823, 0.5801], ["O", 0.1319, 0.0123, 0.4964], ["O", 0.6429, 0.9294, 0.618], ["O", 0.3693, 0.7689, 0.5591], ["Ta", 0.5728, 0.2067, 0.6943], ["O", 0.8784, 0.4253, 0.8315], ["O", 0.4999, 0.6946, 0.6772], ["O", 0.6889, 0.5053, 0.2623], ["Ta", 0.825, 0.3055, 0.4464], ["Ta", 0.4481, 0.1244, 0.8271], ["Ta", 0.479, 0.7774, 0.6194], ["O", 0.2699, 0.2945, 0.6541], ["Ta", 0.8486, 0.7982, 0.8351], ["Ta", 0.0714, 0.8103, 0.3545], ["O", 0.5439, 0.3324, 0.6606], ["O", 0.2172, 0.4977, 0.4976], ["O", 0.1655, 0.9695, 0.3201], ["O", 0.9966, 0.6117, 0.765], ["O", 0.3694, 0.4933, 0.418], ["O", 0.8783, 0.6629, 0.8552], ["O", 0.6419, 0.7378, 0.4341], ["O", 0.359, 0.8271, 0.6501], ["O", 0.7498, 0.2621, 0.7329], ["O", 0.3863, 0.0855, 0.6684], ["O", 0.8147, 0.0043, 0.4076], ["Ta", 0.1766, 0.3906, 0.4395], ["O", 0.7338, 0.4832, 0.7576], ["O", 0.6782, 0.2474, 0.2499], ["O", 0.7497, 0.3248, 0.5069], ["O", 0.8132, 0.0858, 0.6927], ["O", 0.9442, 0.8137, 0.7676], ["Ta", 0.8749, 0.6461, 0.7302], ["O", 0.2536, 0.5177, 0.5993], ["O", 0.9535, 0.982, 0.2174], ["O", 0.5185, 0.2269, 0.7598], ["O", 0.9957, 0.2743, 0.6276], ["Ta", 0.3363, 0.8898, 0.7123], ["O", 0.1397, 0.4768, 0.3868], ["Ta", 0.9111, 0.6171, 0.5954], ["O", 0.5231, 0.6732, 0.5734], ["Ta", 0.1651, 0.1039, 0.4359], ["Ta", 0.1732, 0.3839, 0.6458], ["O", 0.6543, 0.3445, 0.3537], ["O", 0.0238, 0.2943, 0.3133], ["Ta", 0.7211, 0.0755, 0.7536], ["Ta", 0.828, 0.8632, 0.4424], ["Ta", 0.6859, 0.2558, 0.572], ["O", 0.5955, 0.54, 0.494], ["Ta", 0.3765, 0.2172, 0.6197], ["O", 0.8323, 0.2484, 0.3788], ["O", 0.1775, 0.5824, 0.8223], ["O", 0.1707, 0.4768, 0.7018], ["O", 0.8734, 0.4384, 0.3108], ["O", 0.191, 0.9725, 0.2228], ["Ta", 0.2085, 0.6179, 0.5448], ["O", 0.6831, 0.7063, 0.8027], ["O", 0.0129, 0.9781, 0.8331], ["Ta", 0.5943, 0.7066, 0.7399], ["O", 0.1676, 0.5294, 0.2704], ["O", 0.4532, 0.0225, 0.8814], ["O", 0.62, 0.1726, 0.4372], ["Ta", 0.0642, 0.1682, 0.8051], ["O", 0.1586, 0.3514, 0.7848], ["O", 0.6514, 0.1323, 0.8098], ["O", 0.6422, 0.8834, 0.7566], ["O", 0.3178, 0.1062, 0.4086], ["O", 0.894, 0.6147, 0.5234], ["O", 0.0047, 0.8201, 0.5836], ["Ta", 0.5764, 0.5504, 0.561], ["O", 0.0856, 0.2073, 0.398], ["O", 0.8993, 0.4879, 0.4274], ["O", 0.7726, 0.1517, 0.5614], ["O", 0.2283, 0.2676, 0.4708], ["O", 0.7845, 0.8622, 0.8877], ["O", 0.9297, 0.6447, 0.6661], ["O", 0.2047, 0.0958, 0.5896], ["O", 0.0685, 0.5989, 0.5882], ["O", 0.1658, 0.8792, 0.7202], ["O", 0.0962, 0.219, 0.8735], ["O", 0.2798, 0.1061, 0.8338], ["Ta", 0.7123, 0.2202, 0.3156], ["O", 0.1909, 0.2161, 0.2622], ["O", 0.7248, 0.6833, 0.7092], ["O", 0.1373, 0.6782, 0.4952], ["Ta", 0.8184, 0.1003, 0.6228], ["O", 0.5219, 0.3595, 0.4255], ["Ta", 0.154, 0.9521, 0.7854], ["O", 0.3472, 0.9772, 0.7792], ["Ta", 0.5121, 0.2049, 0.3968], ["O", 0.1179, 0.6871, 0.3317], ["O", 0.976, 0.3018, 0.4655], ["O", 0.8771, 0.9166, 0.5069], ["Ta", 0.0693, 0.4961, 0.3225], ["O", 0.7928, 0.4256, 0.5988], ["O", 0.8862, 0.1197, 0.7896], ["O", 0.1396, 0.1027, 0.7571], ["Ta", 0.2468, 0.5437, 0.7661], ["O", 0.8547, 0.7091, 0.4388], ["O", 0.5356, 0.1069, 0.3406], ["Ta", 0.9117, 0.1194, 0.3536], ["O", 0.7353, 0.6182, 0.5951], ["Ta", 0.0331, 0.6208, 0.8376], ["O", 0.8956, 0.7126, 0.3304], ["O", 0.6828, 0.1845, 0.6403], ["O", 0.4228, 0.5738, 0.7691], ["O", 0.3061, 0.7296, 0.7423], ["O", 0.498, 0.1905, 0.5738], ["O", 0.6297, 0.5611, 0.3617], ["Ta", 0.7183, 0.3375, 0.7976], ["O", 0.9244, 0.0256, 0.5984], ["Ta", 0.9769, 0.6532, 0.4621], ["O", 0.587, 0.3045, 0.8472], ["O", 0.7645, 0.0896, 0.3078], ["O", 0.1308, 0.8118, 0.8318], ["O", 0.1123, 0.7946, 0.4206], ["Ta", 0.0332, 0.978, 0.5588], ["O", 0.0408, 0.5792, 0.9054], ["Ta", 0.0999, 0.0397, 0.2639], ["Ta", 0.7511, 0.5263, 0.3219], ["O", 0.9627, 0.022, 0.3155], ["O", 0.0085, 0.9483, 0.4072], ["Ta", 0.5482, 0.5422, 0.4241], ["O", 0.5377, 0.0185, 0.7177], ["H", 0.248, 0.9383, 0.2343], ["H", 0.8732, 0.9836, 0.2263], ["H", 0.6851, 0.3313, 0.2388], ["H", 0.0882, 0.2894, 0.2904], ["H", 0.1346, 0.3129, 0.8816], ["H", 0.5295, 0.0101, 0.886], ["H", 0.8405, 0.945, 0.9051], ["H", 0.9697, 0.4983, 0.92]]}, "structure_after_r2scan": {"lattice_angstrom": [[11.46, 0.0, 0.0], [-5.73, 9.924, 0.0], [0.0, 0.0, 27.104]], "sites_fractional": [["Mo", 0.1897, 0.7622, 0.0658], ["Se", 0.8569, 0.4298, 0.0053], ["Se", 0.8565, 0.4294, 0.127], ["Mo", 0.3577, 0.0966, 0.0649], ["Se", 0.024, 0.7626, 0.0041], ["Se", 0.0238, 0.7641, 0.1272], ["Mo", 0.1902, 0.2624, 0.065], ["Se", 0.8573, 0.9303, 0.0046], ["Se", 0.8561, 0.9289, 0.1257], ["Mo", 0.3571, 0.5962, 0.0658], ["Se", 0.0239, 0.264, 0.0039], ["Se", 0.024, 0.2622, 0.1269], ["Mo", 0.5239, 0.929, 0.0655], ["Se", 0.1912, 0.5963, 0.0047], ["Se", 0.1906, 0.5961, 0.1273], ["Mo", 0.5241, 0.4292, 0.0654], ["Se", 0.191, 0.0963, 0.0034], ["Se", 0.192, 0.0968, 0.1256], ["Mo", 0.6891, 0.7615, 0.065], ["Se", 0.3574, 0.4299, 0.0041], ["Se", 0.3568, 0.4285, 0.1267], ["Mo", 0.8569, 0.0974, 0.0651], ["Se", 0.5227, 0.7621, 0.0039], ["Se", 0.524, 0.7626, 0.1269], ["Mo", 0.6892, 0.262, 0.0656], ["Se", 0.3563, 0.928, 0.0043], ["Se", 0.3573, 0.9299, 0.1267], ["Mo", 0.857, 0.5974, 0.0658], ["Se", 0.5239, 0.263, 0.0037], ["Se", 0.5231, 0.2624, 0.1269], ["Mo", 0.0249, 0.9299, 0.0651], ["Se", 0.6904, 0.5954, 0.004], ["Se", 0.6897, 0.5963, 0.127], ["Mo", 0.0245, 0.4296, 0.0659], ["Se", 0.6893, 0.096, 0.004], ["Se", 0.6903, 0.0959, 0.1268], ["O", 0.4288, 0.361, 0.5765], ["O", 0.1201, 0.99, 0.4943], ["O", 0.6294, 0.9066, 0.6145], ["O", 0.3601, 0.7465, 0.5549], ["Ta", 0.5599, 0.1833, 0.6902], ["O", 0.8753, 0.3908, 0.8237], ["O", 0.4932, 0.6714, 0.6741], ["O", 0.6718, 0.4726, 0.2569], ["Ta", 0.8169, 0.2785, 0.446], ["Ta", 0.4364, 0.1019, 0.8233], ["Ta", 0.4675, 0.7509, 0.6163], ["O", 0.261, 0.2736, 0.6515], ["Ta", 0.8421, 0.7609, 0.8333], ["Ta", 0.0272, 0.7915, 0.3614], ["O", 0.5343, 0.3106, 0.6562], ["O", 0.2172, 0.4539, 0.5042], ["O", 0.1475, 0.9254, 0.3199], ["O", 0.9927, 0.585, 0.7585], ["O", 0.3563, 0.464, 0.4152], ["O", 0.8527, 0.6072, 0.8414], ["O", 0.6346, 0.7076, 0.4284], ["O", 0.3462, 0.7987, 0.6473], ["O", 0.7367, 0.2345, 0.7284], ["O", 0.3746, 0.065, 0.6628], ["O", 0.808, 0.9767, 0.4032], ["Ta", 0.1675, 0.3593, 0.4425], ["O", 0.7286, 0.4551, 0.7504], ["O", 0.662, 0.2201, 0.2469], ["O", 0.7336, 0.3044, 0.5037], ["O", 0.8001, 0.0626, 0.688], ["O", 0.9358, 0.7845, 0.7625], ["Ta", 0.8717, 0.6201, 0.7247], ["O", 0.2521, 0.5084, 0.6029], ["O", 0.0352, 0.0391, 0.2185], ["O", 0.5052, 0.2019, 0.7551], ["O", 0.9867, 0.2509, 0.6238], ["Ta", 0.3271, 0.8563, 0.7111], ["O", 0.1287, 0.4561, 0.3962], ["Ta", 0.905, 0.599, 0.588], ["O", 0.5169, 0.6535, 0.5689], ["Ta", 0.1658, 0.0818, 0.4343], ["Ta", 0.1627, 0.3608, 0.6442], ["O", 0.6462, 0.3207, 0.35], ["O", 0.0345, 0.2882, 0.3183], ["Ta", 0.7087, 0.049, 0.7495], ["Ta", 0.8172, 0.8325, 0.4363], ["Ta", 0.6731, 0.2358, 0.5679], ["O", 0.5849, 0.5173, 0.4886], ["Ta", 0.3639, 0.1936, 0.6157], ["O", 0.8305, 0.2301, 0.3773], ["O", 0.1689, 0.5529, 0.8204], ["O", 0.1549, 0.4419, 0.7026], ["O", 0.8598, 0.411, 0.3075], ["O", 0.2927, 0.0656, 0.2373], ["Ta", 0.205, 0.5886, 0.542], ["O", 0.6788, 0.6974, 0.801], ["O", 0.9984, 0.9459, 0.8292], ["Ta", 0.5857, 0.6802, 0.7372], ["O", 0.1668, 0.5566, 0.29], ["O", 0.4375, 0.0085, 0.8802], ["O", 0.6141, 0.1456, 0.4348], ["Ta", 0.0483, 0.1342, 0.8037], ["O", 0.1548, 0.3204, 0.7853], ["O", 0.6365, 0.1062, 0.8047], ["O", 0.6287, 0.8584, 0.7511], ["O", 0.3152, 0.0849, 0.4042], ["O", 0.9147, 0.6241, 0.5143], ["O", 0.9974, 0.8028, 0.5847], ["Ta", 0.5647, 0.527, 0.5551], ["O", 0.0787, 0.1839, 0.4012], ["O", 0.8834, 0.4556, 0.4272], ["O", 0.7587, 0.1302, 0.5568], ["O", 0.2384, 0.2437, 0.469], ["O", 0.7953, 0.7913, 0.8959], ["O", 0.9209, 0.6196, 0.659], ["O", 0.1902, 0.0774, 0.5855], ["O", 0.0597, 0.5757, 0.5798], ["O", 0.1582, 0.8504, 0.7163], ["O", 0.0715, 0.1779, 0.8723], ["O", 0.2666, 0.0828, 0.8277], ["Ta", 0.7081, 0.2022, 0.3113], ["O", 0.2243, 0.23, 0.2964], ["O", 0.7138, 0.6535, 0.707], ["O", 0.137, 0.6269, 0.4842], ["Ta", 0.8048, 0.0792, 0.6182], ["O", 0.519, 0.3353, 0.4227], ["Ta", 0.1428, 0.9243, 0.7808], ["O", 0.3368, 0.9486, 0.7773], ["Ta", 0.5092, 0.1794, 0.3932], ["O", 0.0472, 0.6342, 0.3628], ["O", 0.9675, 0.2746, 0.4681], ["O", 0.8644, 0.8766, 0.5017], ["Ta", 0.0477, 0.474, 0.3346], ["O", 0.7875, 0.4071, 0.593], ["O", 0.8744, 0.0941, 0.7848], ["O", 0.12, 0.0694, 0.753], ["Ta", 0.2381, 0.5086, 0.7658], ["O", 0.8626, 0.691, 0.4195], ["O", 0.5352, 0.0826, 0.3381], ["Ta", 0.9107, 0.1028, 0.3511], ["O", 0.73, 0.5954, 0.5849], ["Ta", 0.0207, 0.5879, 0.8333], ["O", 0.8775, 0.6931, 0.3185], ["O", 0.6732, 0.164, 0.636], ["O", 0.4165, 0.5441, 0.7666], ["O", 0.2999, 0.6991, 0.7407], ["O", 0.4838, 0.1669, 0.5694], ["O", 0.6119, 0.531, 0.3549], ["Ta", 0.7103, 0.3131, 0.7929], ["O", 0.906, 0.0012, 0.5919], ["Ta", 0.9943, 0.6375, 0.4534], ["O", 0.5783, 0.2822, 0.8416], ["O", 0.774, 0.0813, 0.3035], ["O", 0.1092, 0.7808, 0.8274], ["O", 0.1189, 0.8077, 0.427], ["Ta", 0.019, 0.9536, 0.5556], ["O", 0.0243, 0.5657, 0.9017], ["Ta", 0.15, 0.0641, 0.2737], ["Ta", 0.739, 0.5042, 0.3157], ["O", 0.9735, 0.016, 0.3134], ["O", 0.0025, 0.9321, 0.4011], ["Ta", 0.5342, 0.5098, 0.418], ["O", 0.5248, 0.9938, 0.7127], ["H", 0.3091, 0.9963, 0.2252], ["H", 0.951, 0.0376, 0.2229], ["H", 0.6556, 0.2955, 0.2334], ["H", 0.1179, 0.2895, 0.3061], ["H", 0.1054, 0.2679, 0.8848], ["H", 0.5119, 0.0115, 0.8978], ["H", 0.8261, 0.8536, 0.9235], ["H", 0.9616, 0.5149, 0.9278]]}, "definitions": "The barrier for holes is the channel's valence edge less the insulator's, and that for electrons is the insulator's conduction edge less the channel's. By our own rule, the glass's valence edge passes over one filled level for every 20 anions, which in oxides usually puts it 0.2 to 0.7 eV under the highest, and with nitrogen can put it further. Its conduction edge passes over up to as many empty levels that are spread over fewer than ten atoms.", "run_times": ["r²SCAN and HSE06 on the channel in our DFT code, 2 runs (3 to 12 atoms): 10 to 58 s each on 16 vCPUs (AMD EPYC).", "melt, quench and vibrations of the glass with PET-MAD, 6 runs (98 atoms): 900 to 1,981 s each on 4 vCPUs (AMD EPYC, Intel Xeon).", "r²SCAN relaxation of the glass in our DFT code, 6 runs (98 atoms): 135 to 507 s each on 16 vCPUs (AMD EPYC, Intel Xeon).", "levels of the glass in our DFT code, once with HSE06 and twice with dielectric-dependent PBE0, 6 runs (98 atoms): 205 to 414 s each on 16 vCPUs (AMD EPYC).", "melt and quench of the film with PET-MAD, 16 runs (131 atoms): 1,099 to 2,170 s each on 4 vCPUs (AMD EPYC, Intel Xeon).", "relaxation of the sheet on the film with PET-MAD and D3, 16 runs (167 atoms): 329 to 909 s each on 4 vCPUs (AMD EPYC, Intel Xeon).", "r²SCAN+rVV10 relaxation of the stack in our DFT code, 16 runs (167 atoms): 90 to 178 s each on 16 vCPUs (AMD EPYC)."]}